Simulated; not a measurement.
{"formula": "Ba10Bi7Sb3O30", "space_group": "P-1", "property": "point defect", "of": {"defect": "Bi vacancy", "site": ["Bi", "2i", 0.3973, 0.8006, 0.4022]}, "method": {"name": "r²SCAN supercell at one k-point, searched from several starting structures in PBEsol, corrected for its size, and set against HSE06's band edges", "program": "VASP 6.6.1, with our DFT code for the band edges and the permittivity, and pydefect 0.10.1 for the correction"}, "caution": "Some of these results are doubtful; see the notes after them.", "values": {"host_band_gap_eV": 1.45, "stable_charges": [-2, -3], "further_charges_may_be_stable": true, "transition_levels": [{"charges": "-2/-3", "above_valence_band_eV": null, "below_conduction_band_eV": null}], "formation_energy_with_fermi_level_at_valence_band_top_eV": {"-2": null, "-3": 3.23}, "formation_energy_with_fermi_level_in_mid_gap_eV": 1.05, "growth_for_these_energies": {"favours_the_defect": "most", "chemical_potentials_from_elements_at_0_K_eV": {"Bi": -1.99}, "in_equilibrium_with": ["O₂ gas at 1000 K and 1 bar", "solid BaBiO₃ from the Materials Project", "solid Ba₃Bi₂O₇ (structure by analogy)"]}, "opposite_growth": {"chemical_potentials_from_elements_at_0_K_eV": {"Bi": -1.72}, "in_equilibrium_with": ["solid BaBiO₃ from the Materials Project", "solid Ba₂Bi₂O₅ from the Materials Project", "solid BaBi₂O₄ (structure by analogy)"], "adds_to_formation_energy_eV": 0.27}}, "structure": {"cell": {"a": 6.1, "b": 10.535, "c": 13.719, "alpha": 74.85, "beta": 76.59, "gamma": 73.22}, "sites": [["Ba", "2i", 0.0001, 0.25, 0.7437], ["Ba", "2i", 0.204, 0.1497, 0.4513], ["Ba", "2i", 0.2004, 0.6545, 0.945], ["Ba", "2i", 0.3946, 0.0508, 0.1533], ["Ba", "2i", 0.4054, 0.553, 0.6477], ["Bi", "1a", 0, 0, 0], ["Bi", "2i", 0.1951, 0.3995, 0.2023], ["Bi", "2i", 0.3973, 0.8006, 0.4022], ["Bi", "2i", 0.399, 0.3007, 0.8996], ["Sb", "1g", 0, 0.5, 0.5], ["Sb", "2i", 0.1989, 0.9017, 0.6993], ["O", "2i", -0.0101, 0.7774, 0.7216], ["O", "2i", 0.0548, 0.9415, 0.352], ["O", "2i", 0.0799, 0.9306, 0.8433], ["O", "2i", 0.118, 0.4745, 0.3561], ["O", "2i", 0.1486, 0.4739, 0.8412], ["O", "2i", 0.1622, 0.1796, 0.9225], ["O", "2i", 0.1994, 0.6306, 0.4775], ["O", "2i", 0.2741, 0.3312, 0.0514], ["O", "2i", 0.2601, 0.3455, 0.548], ["O", "2i", 0.3183, 0.8732, 0.5558], ["O", "2i", 0.3493, 0.8711, 0.043], ["O", "2i", 0.3711, 0.5729, 0.1238], ["O", "2i", 0.4032, 0.03, 0.6754], ["O", "2i", 0.4523, 0.7458, 0.7496], ["O", "2i", 0.4759, 0.7319, 0.2515]], "relaxed_in": "r²SCAN", "starting_structure": "a guess, made by putting other elements into another crystal's structure, and relaxing or resizing it with learned potentials"}, "ground_state": {"method": "r²SCAN", "program": "our DFT code", "energy_above_hull_meV_per_atom": 2, "magnetic_order": "none"}, "notes_on_the_results": {"notes": ["Charges from +3 to −3 were calculated, in a supercell of 100 atoms whose images lie 10.5 Å apart. There, at one mean-value k-point, away from Γ, VASP relaxed 19 defect structures with PBEsol, and then, with r²SCAN, the best at each charge that the defect held. A relaxation stops, often at its first step in the second functional, once it is predicted to gain under 4 meV more in the first or 8 meV in the second, and that gain is counted. One that runs out of steps may have up to 50 meV left. The size correction (after Kumagai and Oba) uses a static permittivity of 29 to 35 by axis. Of three sites it is on the one that is lowest at a charge of +1, by 0.17 and 1.36 eV in PBEsol. Its other charges were started only there, and on another site its levels may differ. Of the four sites that Bi has, only three were calculated.", "Aligned by the mean electrostatic potential, HSE06's valence-band top lies 0.37 eV below r²SCAN's, and its conduction-band bottom 0.11 eV above r²SCAN's, whose gap is 0.97 eV with the supercell's settings. These values leave out spin–orbit coupling, which narrows the ground state's gap by 0.10 eV. Unless it is said below, a deep level stays put while those edges move, so its depth changes by that edge's shift.", "The level (−2/−3) isn't settled: at a charge of −2, the search for a trapped hole found only one that is spread over many atoms, whose depth this method can't give. It isn't known whether the defect can turn positive.", "At a charge of −3, its 6 nearest O (at first 2.27 to 2.34 Å away) move about 0.05 Å outwards.", "These energies put the crystal 2 meV per atom above its competing phases of other formulas, which is within the functional's error, so it is taken as level with them, which narrows the chemical potentials' range or fixes them.", "These further numbers aren't settled. A state at a charge of −2 isn't counted, since a carrier might trap itself more deeply. If it is counted, then by r²SCAN's own states, at −1, −2 and −3, (−2/−3) lies 2.01 eV inside the valence band, and the metastable (−1/−2) lies 0.26 eV below the conduction-band bottom.", "Two or more of the vacancy's holes can bond the anions around it in many ways, and the search began from few of those. In our tests on cations' vacancies a wider one lowered some states by over 1 eV, and changed the stable charges of 25 of 38, mostly by adding a positive one low in the gap. So at the charges that hold that many holes the energy may be too high, and a stable charge or a level may be missing or wrong. A separate search, for the crystal's doping limits, found this defect lower, with a formation energy at the valence-band top of 5.59 eV at a charge of −5, though perhaps on another site. So a stable charge or a level may be missing or wrong here. Whether a charge more positive than −2 is stable isn't known, since that turns on an energy that this method can't give.", "These numbers aren't settled, and are only for information. With the Fermi level at the valence-band top, the formation energy came out at 3.08 eV or less at a charge of 0, 3.09 eV or less at −1 and 3.13 eV or less at −2. A bound isn't a run's energy, but that of the next charge with a weakly bound carrier added.", "O₂ is taken as no richer than at 1000 K and 1 bar, and all else is at 0 K. With the Fermi level less than 0.38 eV below the conduction-band bottom its energy is below zero, so it would form until it had pushed the Fermi level back.", "The remaining notes are on the crystal's structure and ground state.", "At its size, the gap in r²SCAN is typically 20 to 40% too narrow, by our tests, and can be under half the real one."], "on_the_method": {"known_error": "This sort of defect wasn't checked systematically, but donors' levels deeper than 0.1 eV were 0.4 eV from measured ones on average, and anion vacancies' 0.6 eV; formation energies were 0.5 eV off for Schottky and Frenkel pairs, nearly all in halides, and a like calculation of neutral oxygen vacancies was 0.8 eV off."}}, "run_times": {"this_property": ["Our DFT code, r²SCAN single point (50 atoms, 16 k-points): 26 s on 16 vCPUs (Intel Xeon).", "Our DFT code, HSE06 single point with band energies (50 atoms, 8 k-points, bands at 6 k-points): 12 min on 32 vCPUs (Intel Xeon).", "Our DFT code, r²SCAN single point with band energies (50 atoms, 30 k-points, bands at 4 k-points): 21 s on 16 vCPUs (AMD EPYC).", "Our DFT code, r²SCAN DFPT Γ-point phonons, permittivity and Born charges with their ground state (50 atoms, 30 k-points, further k-points of its own for the field's response): 12 min on 16 vCPUs (AMD EPYC).", "pydefect, finite-size charge corrections, 24 runs: 2 to 6 s each on 4 vCPUs, summing to 70 s.", "Its runs, timed or not, include those on the perfect crystal, and any on an element, but not those behind its hull of competing phases."]}}